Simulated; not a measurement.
{"step": "SiCl3I* → SiCl2I* + Cl*", "face": "tetragonal WSi₂(112)", "about": "Part of a network of reactions for the thermal atomic layer deposition of WSi2 on itself. The slab was cut from the crystal at rev-vdW-DF2's lattice (a = 3.226, c = 7.858 Å), and is 8.4 Å thick, with its lowest 57% of atoms held and Si outermost. In rev-vdW-DF2 it had the lowest surface energy of 19 endings of 9 low-index faces that aren't polar, each in its smallest cell, at chemical potentials midway between those of the film's equilibria with its two neighbouring solids. In rev-vdW-DF2's tests of this slab with Cl, CO and an adatom, a finer k-mesh than the energies' moved an energy of adsorption by up to 0.005 eV (0.3%), a wider cell (where the site was the same) by 0.04 eV (2.4%), and more held layers by 0.09 eV (5.5%), where the percentages are of those energies' mean size. Its outer atoms shift off their symmetric places, in patterns that lie within 0.02 eV a cell of one another. The film is taken to be this form of the crystal, though it may grow in another, or be amorphous.", "method": "Plane-wave PAW DFT in our DFT code. rev-vdW-DF2 made the structures and vibrations, from starts that learned potentials proposed, and r²SCAN+rVV10, optB88-vdW and RPBE are single points on those structures. optB88-vdW is close kin to rev-vdW-DF2, so their agreement shows little, and RPBE has no dispersion, so it binds large fragments too weakly. A star marks what is adsorbed. Each fragment is alone in its cell on a clean face, where a film that grows is crowded and rough. Energies are electronic, with no zero-point energy unless they say so. The slab is W24Si60, with its lowest 48 atoms held, in a cell of 1.24 nm² by 27.5 Å, with a dipole correction. Its k-mesh is 2×2 shifted for structures and 3×3 for energies, which are extrapolated from a Gaussian smearing of 0.2 eV. Each energy had a search for lower electronic states. rev-vdW-DF2's also tested for a magnet, and the other methods have spin only where it found one. Wavenumbers are with the slab held still, so by the reduced mass the stretch of a bond to one of its atoms is too low, by up to about half where that atom is much the lighter. Reactants and products are each at their lowest found, and apart, from runs that aren't among those timed here. For a metal complex that any cycle doses, a whole silane, H2, O2, O3 and N2O, that is only among the forms in which it lands from the gas. Free molecules and solids were relaxed in rev-vdW-DF2 too, in cells and meshes of their own, and each method has one cutoff for them and the slab. Atoms count as bonded within 1.22 times the sum of their covalent radii plus 0.1 Å, and hollows of different stacking aren't told apart.", "search": "The learned potential PET-MAD began 18 scans and 40 guesses with the bonds half made, and refined the lowest, which it also tried at 24 other places. Another learned potential climbed from 32 copies of the lowest tops. DFT tried 3 of the lowest paths, and a lower one may exist. Moves between sites and conformers are taken to be faster than the step. One calculator jumped between all these structures, which is the likely cause of any warning on its trajectory's energy.", "known_errors": ["Against 15 barriers of small molecules on Ru, Rh, Ir and NiAl, derived from measurements (three are those of functionals that match molecular beams, one of them RPBE), the mean absolute error was 0.41 eV (46% of the mean size) in rev-vdW-DF2, 0.50 (55%) in r²SCAN+rVV10, 0.35 (39%) in optB88-vdW and 0.16 (18%) in RPBE. On average rev-vdW-DF2 put the 7 from the gas 0.56 eV (77%) too low, the 5 splittings on the surface 0.29 eV (31%) too low and the 3 recombinations 0.28 eV (22%) too high. In rev-vdW-DF2, 29 differences between them of over 0.2 eV (0.87 on average) were 58% off, and 86% had the right sign. So rev-vdW-DF2 missed our pass mark (0.2 eV and 25%, with differences under 50% off and 85% right in sign). RPBE met it. Trends between faces are barely tested. No measured case had a halogen, a precursor or a large ligand, or was on Mo or a silicide.", "A random 162 steps were searched again on PET-MAD alone, about three times as hard and from another seed. In rev-vdW-DF2 its top was over 0.1 eV lower (about 14% of a typical barrier) in 24, and that much higher in 11. Only 10 of the lower ones were converged saddles that lead to the products, and those were at most 0.5 eV lower.", "As a test of the program alone, VASP made r²SCAN+rVV10 single points on the same structures for 1099 steps of smaller fragments without spin. Its barriers differed from our DFT code's by a mean 0.004 eV (0.6% of their mean size), and by at most 0.03."], "outcome": "The top is a saddle that was converged on DFT's forces, with a negative curvature along its mode. DFT relaxations from its two sides gave the structures before and after it. Those could stop at 0.05 eV/Å, so either may be a shelf and no true minimum.", "top_above_the_reactants_eV": {"r²SCAN+rVV10": 0.78, "optB88-vdW": 0.52, "RPBE": 0.65}, "top_above_the_free_molecule_eV": {"r²SCAN+rVV10": 0.24, "optB88-vdW": -0.11, "RPBE": 0.89, "signs": "differ"}, "reaction_energy_eV": {"rev-vdW-DF2": -1.58, "r²SCAN+rVV10": -1.7, "optB88-vdW": -1.57, "RPBE": -1.47, "range": "0.23 eV, 15% of their mean size (0.13 eV without RPBE)", "signs": "agree"}, "rates": {"about": "By transition-state theory, at kT/h over the highest in free energy of the top and the two sides, with no tunnelling, diffusion or count of equivalent paths. Where two fragments meet, a constant is per site, and is to be multiplied by both coverages. The adsorbate's atoms vibrate harmonically on a rigid slab, with imaginary modes and those under 50 cm⁻¹ raised to that, which understates the entropy of what is loosely bound.", "°C": [200, 300, 400], "forward": {"rev-vdW-DF2_zero_point_change_to_the_top_eV": -0.05, "rev-vdW-DF2_prefactor_over_the_top_at_300_°C_per_s": "1.2e+13", "log10_rate_constant_per_s": {"rev-vdW-DF2": [8.0, 9.0, 9.6], "r²SCAN+rVV10": [5.2, 6.7, 7.7], "optB88-vdW": [7.9, 8.9, 9.6], "RPBE": [6.6, 7.7, 8.6], "range": [2.8, 2.3, 1.9], "range_without_RPBE": [2.8, 2.3, 1.9]}}, "backward": {"rev-vdW-DF2_zero_point_change_to_the_top_eV": -0.03, "rev-vdW-DF2_prefactor_over_the_top_at_300_°C_per_s": "1.3e+13", "log10_rate_constant_per_s": {"rev-vdW-DF2": [-8.9, -5.0, -2.3], "r²SCAN+rVV10": [-13.0, -8.4, -5.2], "optB88-vdW": [-9.0, -5.1, -2.3], "RPBE": [-9.2, -5.3, -2.5], "range": [4.1, 3.4, 2.9], "range_without_RPBE": [4.1, 3.4, 2.9]}}, "from_the_gas": {"about": "Of an ideal gas that is trapped at every collision, and then either leaves or takes this step, on 15 sites a nm².", "collisions_per_site_and_s_at_10_Pa": [5000.0, 4500.0, 4200.0], "log10_chance_per_collision": {"rev-vdW-DF2": [-3.7, -3.6, -3.4], "r²SCAN+rVV10": [-6.4, -5.7, -5.3], "optB88-vdW": [-2.7, -2.7, -2.7], "RPBE": [-13.3, -11.5, -10.1], "range": [10.6, 8.8, 7.4], "range_without_RPBE": [3.7, 3.0, 2.6]}}}, "in_rev-vdW-DF2": {"apart": {"SiCl3I*": "no bond to the slab", "Cl*": "Cl to 1 Si", "SiCl2I*": "Si to 1 Si"}, "along_the_path": {"before": {"eV_against_the_top_on_the_structures_mesh": -0.56, "parting_Cl1–Si2_Å": 2.05, "bonded": "no bond to the slab"}, "top": {"eV_against_the_top_on_the_structures_mesh": 0.0, "parting_Cl1–Si2_Å": 2.31, "bonded": "Cl to 1 Si; I to 2 Si"}, "after": {"eV_against_the_top_on_the_structures_mesh": -1.54, "parting_Cl1–Si2_Å": 3.93, "bonded": "Cl to 1 Si; Si to 1 Si; I to 1 Si"}}, "at_the_top": {"bonds_to_the_slab_Å": {"Cl1–Si(s)": [2.46], "I5–Si(s)": [2.95, 3.12]}, "own_bonds_Å": {"Cl1–Si2": 2.31, "Si2–Cl3": 2.1, "Si2–Cl4": 2.08, "Si2–I5": 2.78}, "bader_charge_e": -0.49, "bader_charges_e": {"Cl1": -0.65, "Si2": 1.8, "Cl3": -0.72, "Cl4": -0.7, "I5": -0.22}, "work_function_eV": {"clean": 4.63, "with_it": 5.02}, "largest_move_of_a_slab_atom_Å": 0.28, "wavenumbers_cm-1": "85i 21 24 32 41 55 76 83 90 134 149 194 291 453 508", "structure_Å": "Cl1 0.00 0.00 2.44; Si2 1.68 1.16 3.52; Cl3 1.11 3.14 3.12; Cl4 1.11 0.78 5.49; I5 4.21 0.67 2.49; Si(s) -0.14 0.21 -0.01; Si(s) 3.55 1.12 -0.52; Si(s) 5.99 0.44 0.15"}}, "notes": ["SiCl3I* is taken as it lands from the gas, with no full bond from its Si to the slab. A form with one may be much lower, and may be the one in which it lands on another face.", "In RPBE the reactant lies above the free molecule at this structure, so that method's rates here mean little."], "run_times": ["a search for a fragment's poses with the learned potential PET-MAD (89 atoms): 413 s on 16 vCPUs (AMD EPYC).", "a search for a step's saddles with the learned potential PET-MAD (89 atoms): 1,367 s on 16 vCPUs (AMD EPYC).", "rev-vdW-DF2 search for a saddle and its ends in our DFT code, with the learned potential PET-MAD choosing the steps, 2 runs (89 atoms): 1,349 to 4,427 s each on 16 vCPUs (Intel Xeon).", "rev-vdW-DF2 relaxation of a slab in our DFT code (84 atoms): 26 s on 16 vCPUs (AMD EPYC).", "rev-vdW-DF2 single point on a slab in our DFT code, with a search for lower electronic states, 3 runs (84 to 89 atoms): 15 to 298 s each on 16 vCPUs (AMD EPYC).", "r²SCAN+rVV10 single point on a slab in our DFT code, with a search for lower electronic states, 2 runs (84 to 89 atoms): 90 to 276 s each on 16 vCPUs (AMD EPYC, Intel Xeon).", "optB88-vdW single point on a slab in our DFT code, with a search for lower electronic states, 2 runs (84 to 89 atoms): 30 to 95 s each on 16 vCPUs (AMD EPYC, Intel Xeon).", "RPBE single point on a slab in our DFT code, with a search for lower electronic states, 2 runs (84 to 89 atoms): 30 to 39 s each on 16 vCPUs (AMD EPYC, Intel Xeon).", "searches for saddles and their ends with a learned potential, and not DFT (89 atoms): 14 s on one shared H100.", "rev-vdW-DF2 force constants of an adsorbate by finite differences in our DFT code (89 atoms): 381 s on 16 vCPUs (AMD EPYC)."]}